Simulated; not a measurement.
{"formula": "La2SnS5", "space_group": "Pbam", "property": "point defect", "of": {"defect": "F on S's site", "site": ["S", "2d", 0, 0.5, 0.5]}, "method": {"name": "HSE06 supercell at one k-point, with the atoms held where r²SCAN left them after a search in PBEsol, and corrected for its size", "program": "VASP 6.6.1, with our DFT code for the band gap and the permittivities, and pydefect 0.10.1 for the correction", "known_error": "Twenty donors' levels were 0.13 eV from measured ones on average, but the eight deeper than 0.1 eV were 0.3 off and the worst 1.2."}, "notes": ["Charges from +1 to −1 were calculated, in a supercell of 64 atoms whose images lie 11.3 Å apart. There, at one mean-value k-point, away from Γ, VASP relaxed 13 defect structures with PBEsol, and then, with r²SCAN, the best at each charge that the defect held. A relaxation stops, often at its first step in the second functional, once it is predicted to gain under 4 meV more in the first or 8 meV in the second, and that gain is counted. One that runs out of steps may have up to 50 meV left. The size correction (after Kumagai and Oba) uses a static permittivity of 22 to 27 by axis, from our DFT code's perturbation theory with r²SCAN. That functional gives this crystal a direct gap of only 0.31 eV, so the permittivity is a rough one, from a coarse k-mesh that avoids the points of high symmetry. Of three sites it is on the one that is lowest at a charge of +1, by 0.28 and 0.92 eV in PBEsol. Its other charges were started only there, and on another site its levels may differ.", "Only the nearest neighbours are listed, so longer bonds may be left out.", "A shallow level's depth isn't the hybrid's own, since the model takes its mass and permittivity from the study in r²SCAN."], "caution": "Some of these results are doubtful; see the notes after them.", "structure": {"cell": {"a": 7.978, "b": 11.352, "c": 4.024}, "sites": [["La", "4g", 0.0742, 0.3312, 0], ["Sn", "2b", 0, 0, 0.5], ["S", "2d", 0, 0.5, 0.5], ["S", "4g", 0.1867, 0.0697, 0], ["S", "4h", 0.1431, 0.7987, 0.5]], "relaxed_in": "r²SCAN", "starting_structure": "a calculated one from the Materials Project"}, "values": {"host_band_gap_eV": 0.59, "stable_charges": [1, 0], "transition_levels": [{"charges": "+1/0", "above_valence_band_eV": 0.59, "below_conduction_band_eV": 0.0, "kind": "shallow donor"}]}, "ground_state": {"method": "r²SCAN", "program": "our DFT code", "energy_above_hull_meV_per_atom": 0, "magnetic_order": "none"}, "notes_on_the_results": {"notes": ["VASP then ran HSE06 on two of the defect's structures and on the perfect cell, with the atoms held. Those are the states that were stable in r²SCAN or might become so, and the hybrid hasn't tested any other charge. The valence-band top is the perfect cell's highest level, moved by r²SCAN's step from its k-point to the true top, and the gap of 0.6 eV is HSE06's by our DFT code. These values leave out spin–orbit coupling, which hardly changes the ground state's gap.", "As the Fermi level rises through the gap, the defect's charge goes from +1 to 0. (+1/0) is shallow: no deeper state of its electron was found, and a hydrogen-like model with a calculated band mass of 0.21 free-electron masses binds it by under 0.01 eV. No negative state was found to be stable in the gap.", "Counting from the valence-band top, the study from r²SCAN's energies, in the same gap, has (+1/0) shallow, under 0.01 eV from the conduction-band bottom by a hydrogen-like model.", "At a charge of +1, it has 2 La at 2.44 Å and 4 S at 3.25 Å, where S had 4 La at 2.84 Å and 4 S at 3.30 Å (of which 2 La are now 3.24 to 3.28 Å away), and lies 0.5 Å off the site.", "In HSE06 some of the charge is in a band at a charge of 0, so that state is left out.", "At a charge of −1 the extra electrons spread widely from each of the search's usual starting structures that settled in PBEsol, whose conduction band lies too low. So four distorted starting structures were relaxed again at a k-point where that band lies 0.25 eV higher. None gave a settled structure with those electrons localised in the gap. A DX centre isn't ruled out.", "These further numbers aren't settled. A state at a charge of 0 isn't counted, since some of the charge is in a band. If it is counted, then by HSE06's own states, at +1 and 0, (+1/0) lies 0.54 eV inside the conduction band. The energy of so spread an electron depends on the cell. At its one k-point, the perfect crystal's lowest empty level lies 0.76 eV above the conduction-band bottom, and the electron gains up to 0.09 eV by exchange with itself.", "The remaining notes are on the crystal's structure and ground state.", "In r²SCAN, a gap as narrow as this crystal's is often half the real one, or less."]}, "run_times": {"this_property": ["Our DFT code, r²SCAN single point (16 atoms, 24 k-points): 13 s on 4 vCPUs (AMD EPYC).", "Our DFT code, HSE06 single point with band energies, 2 runs (16 atoms, 48 k-points): 2.0 min (bands at 1 k-point) and 2.6 min (bands at 4 k-points) on 32 vCPUs (AMD EPYC).", "Our DFT code, r²SCAN single point with band energies (16 atoms, 72 k-points, bands at 4 k-points): 24 s on 4 vCPUs (AMD EPYC).", "Our DFT code, r²SCAN DFPT permittivity and Born charges with their ground state (16 atoms, 30 k-points): 2.5 min on 16 vCPUs (AMD EPYC).", "Our DFT code, r²SCAN DFPT Γ-point phonons with their ground state (16 atoms, 30 k-points): 21 min on 16 vCPUs (AMD EPYC).", "pydefect, finite-size charge corrections, 12 runs: 2 to 3 s each on 4 vCPUs (AMD EPYC), summing to 31 s.", "Its runs, timed or not, include those on the perfect crystal, and the semilocal search for the defect's structures."]}}